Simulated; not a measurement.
{"formula": "Li8BaAg4", "space_group": "I4/mmm", "property": "plasma frequency and Fermi velocity", "method": {"name": "r²SCAN", "program": "The DFT code and BoltzTraP2 26.3.1", "known_error": "In our tests on 28 metals, its plasma frequencies missed the measured ones by 13% in the median and were mostly too high, most of all in the magnets Fe and FeSn, at 1.7 and 2.6 times the measured."}, "notes": ["BoltzTraP2 interpolated the bands from 1503 irreducible k-points. The sums over the Fermi surface are at 300 K, without spin–orbit coupling. The plasma frequency is Drude's, unscreened. All electrons are taken to have one mean free path λ, which isn't calculated. Correlations that make electrons heavier are left out."], "structure": {"cell": {"a": 9.618, "c": 5.664}, "sites": [["Li", "8i", 0.3535, 0, 0], ["Li", "8j", 0.2607, 0.5, 0], ["Ba", "2a", 0, 0, 0], ["Ag", "8f", 0.25, 0.25, 0.25]], "relaxed_in": "r²SCAN", "starting_structure": "a calculated one from the Alexandria database"}, "values": {"plasma_frequency_eV": 4.11, "rms_fermi_velocity_1e5_m_per_s": 5.97, "resistivity_times_mean_free_path_1e-16_ohm_m2": 18.4, "lowest_plasma_frequency_eV": 3.9, "highest_plasma_frequency_eV": 4.5, "resistivity_times_mean_free_path_along_best_axis_1e-16_ohm_m2": 15.0, "resistivity_times_mean_free_path_along_worst_axis_1e-16_ohm_m2": 20.9}, "ground_state": {"method": "r²SCAN", "program": "dft", "energy_above_hull_meV_per_atom": 18, "magnetic_order": "none"}, "notes_on_the_results": {"notes": ["The plasma frequency is 3.90 eV in the ab plane and 4.50 along c, with a root mean square of 4.11. On their own k-mesh, these sums have 0.37 states per eV and atom at the Fermi level.", "The resistivity times λ is 20.9 × 10⁻¹⁶ Ω m² in the ab plane and 15.0 along c, with a harmonic mean of 18.4."]}, "run_times": {"this_property": ["r²SCAN single point with band energies (13 atoms, 160 k-points, bands at 42 k-points): 24 s on 4 vCPUs (Intel Xeon).", "r²SCAN single point with band energies, 9 runs (13 atoms, 160 k-points): from 8 s to 23 s (both of those: bands at 320 k-points) on 16 vCPUs, summing to 2.1 min.", "BoltzTraP2, band interpolation and Boltzmann transport, 5 runs (13 atoms, 6 bands): from 5 s (42 irreducible k-points) to 17 s (1,503 irreducible k-points) on 4 vCPUs, summing to 43 s.", "Together these used 39 vCPU-minutes."]}}